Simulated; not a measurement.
{"formula": "Ag2HgGeTe4", "space_group": "I-4", "property": "surface energy and band edges", "of": {"face": "(1 0 1)", "terminations": ["Te, with Hg at 0.64 Å beneath it as cut", "Ag, with Te at 0.84 Å beneath it as cut"]}, "method": {"name": "r²SCAN+rVV10 on a slab", "program": "dft"}, "notes": ["The cut breaks 6.7 Ag–Te (2.75 to 2.79 Å) and 2.2 Hg–Te (2.82 Å) bonds per nm², for the two new faces together.", "The slab's two sides differ, so its energy and stress are their means, and any pair of numbers is in the order of the terminations.", "The slab is bare and stoichiometric. A learned potential (PET-OMat) chose its cut.", "The values leave out spin–orbit coupling.", "The remaining notes are on the crystal's structure and ground state.", "r²SCAN+rVV10 puts Cu's and Ag's filled d levels too high, so such a compound's gap is typically 0.6 to 1.1 eV too narrow, and can close.", "With spin–orbit coupling a gap in r²SCAN+rVV10 is usually too narrow, so it needn't be nearer the real one than the gap without."], "caution": "Some of these results are doubtful; see the notes after them.", "structure": {"cell": {"a": 6.38, "c": 12.457}, "sites": [["Ag", "2a", 0, 0, 0], ["Ag", "2c", 0, 0.5, 0.25], ["Hg", "2b", 0, 0, 0.5], ["Ge", "2d", 0, 0.5, 0.75], ["Te", "8g", 0.2333, 0.2568, 0.8696]], "relaxed_in": "r²SCAN+rVV10", "starting_structure": "a calculated one, made by putting other elements into a structure from the Materials Project or the Crystallography Open Database and relaxing it with the learned potential PET-OMat", "slab": {"atoms": 32, "thickness_A": 22.7, "surface_cell": {"a": 6.38, "b": 7.69, "gamma": 114.5}}}, "values": {"mean_surface_energy_J_per_m2": null, "ionisation_energy_eV": null, "electron_affinity_eV": null}, "ground_state": {"method": "r²SCAN+rVV10", "program": "dft", "energy_above_hull_meV_per_atom": 7, "magnetic_order": "none"}, "notes_on_the_results": {"notes": ["As cut, the slab seems to have an electric field inside, from a polar cut or from charge that passes between its sides, and it wasn't relaxed. Another termination of this face needn't have one. Such a field tilts a slab's levels, and makes its energy depend on its thickness. So its figures are unreliable, and none is given as a value."], "on_the_method": {"known_error": "None applies, since it gives no value."}}, "run_times": {"this_property": ["The learned potential PET-OMat, first guess at the structure, which DFT may not use (8 atoms): 10 s on 4 vCPUs (AMD EPYC).", "The learned potential PET-OMat, screening and relaxations of candidate slabs, 5 runs (at most 128 atoms): from 60 s (1 face) to 3.1 min (14 faces) on 16 vCPUs, summing to 8.1 min.", "r²SCAN+rVV10 single point, 36 runs: from 12 s (24 atoms, 6 k-points, cell with vacuum) to 9.8 min (64 atoms, 36 k-points, cell with vacuum) on 16 vCPUs, summing to 68 min.", "r²SCAN+rVV10 single point, 5 runs (8 atoms): from 18 s (128 k-points) to 38 s (160 k-points) on 4 vCPUs (AMD EPYC), summing to 2.6 min.", "r²SCAN+rVV10 relaxation in a fixed cell, 9 runs (cell with vacuum): from 42 s (24 atoms, 9 k-points, 6 steps) to 4.2 min (80 atoms, 6 k-points, 8 steps) on 16 vCPUs (AMD EPYC), summing to 16 min.", "HSE06 single point with band energies, 2 runs (8 atoms, 75 k-points): 34 s (bands at 1 k-point) and 54 s (bands at 3 k-points) on 16 vCPUs (AMD EPYC).", "HSE06 single point (8 atoms, 75 k-points): 57 s on 16 vCPUs (AMD EPYC).", "r²SCAN+rVV10 single point with band energies (8 atoms, 75 k-points, bands at 1 k-point): 12 s on 4 vCPUs (AMD EPYC).", "r²SCAN+rVV10 single point with band energies, 3 runs (cell with vacuum): from 89 s (40 atoms, 16 k-points, bands at 17 k-points) to 4.4 min (80 atoms, 12 k-points, bands at 12 k-points) on 16 vCPUs (AMD EPYC), summing to 7.7 min.", "HSE06 single point, 2 runs (24 atoms, cell with vacuum): 2.0 min (6 k-points) and 2.6 min (9 k-points) on 16 vCPUs (AMD EPYC).", "Together these used 29 vCPU-hours.", "These runs were for 9 cuts of its faces together."]}}